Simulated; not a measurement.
{"subject": "A step of wet etching: the In–N bond of [In(OH)₃–NH₂]⁻, attacked in water by HF with H₃O⁺, with 3 further water molecules", "context": "The cluster is a free molecule that stands for one site of InN in an alkali, with no lattice to hold it. A metal starts with at most four neighbours here, fewer than it has in many solids, and so may react far more easily than its film. Its levels include its uptake of water, which is taken to be fast, so they aren't like for like with a nonmetal's. It can take up only the case's own few waters, which it shares with any second metal, so it may still have too few. The etchant is met in acidified HF. Clusters and etchants are crossed systematically, so this needn't be a workable etch, and one step's rate isn't a film's etch rate.", "cluster_smiles": "[OH][In-:1]([OH])([OH])[NH2:2]", "etchant_smiles": "[FH:3].[OH3+]", "numbered_atoms": "1 is the centre, 2 leaves it, and 3 or an atom like it attacks. Protons on N, O, S and halogens are free to move, so the names are of the starting forms.", "total_charge": 0, "method": {"search": "A learned potential (OrbMol-v2), with a correction for the solvent that we fitted to DFT, searched at random for the complexes, intermediates and saddles, with protons passing directly or by way of the other molecules. It kept only paths on which the named etchant breaks the named bond, though a water may bind the centre too, and which leave the cluster's other bonds whole. So an attack by another of the molecules, on another bond or on a capping group may be faster. Most of that search ran on a quicker network that we taught to copy the potential, which then refined the lowest. A second search tried more of the waters on each metal, and other ways of sharing them and their protons, at the minima and saddles of the likelier paths, and a third did so again at those that then seemed to decide the barrier. DFT converged those that seemed clearly lower, and ωB97M-V chose among them. B3LYP-D4 binds each of a metal's ligands about 10 kJ/mol more weakly than ωB97M-V. That, and its liking for H₃O⁺, were then allowed for in choosing those forms, the paths and the side wells. All structures are closed shells, so no path by way of radicals, or of the solid's own electrons and holes, was searched.", "structures_and_vibrations": "B3LYP-D4 in PySCF, in a C-PCM continuum of water with SMD's radii (but at least 2 Å for metals), then converged the lowest candidates, followed each saddle downhill to both its ends by relaxations in short steps, and gave the vibrations, by differences of its forces. Its basis is def2-SVP on H to F, and def2-TZVP on heavier atoms without the main groups' f functions, with diffuse functions on N, chalcogens and halogens. Every structure, vibration and energy here is from DFT or beyond. ", "energies": "Final energies are single points by PySCF, in the def2-TZVPD basis with density fitting, in SMD's continuum of water at 25 °C, with SMD18's radii for Br and I and at least 2 Å for each metal. Elements past Kr have def2's scalar-relativistic core potentials, and there is no other relativity, no spin–orbit coupling and no counterpoise correction. The second continuum is C-PCM, with 1.2 times the van der Waals radii (1.32 Å for H, and at least 2.4 Å for metals) and no surface tensions. The values in a vacuum are on the same structures. There most ions with two or more negative charges don't bind their last electrons, which only the basis holds in. CCSD(T) is a composite estimate of its basis limit in a vacuum, with ωB97M-V's solvation energy added: Hartree–Fock in quadruple zeta, MP2's correlation extrapolated from triple and quadruple zeta (both by PySCF), and Psi4's DLPNO-CCSD(T) less its local MP2 in triple zeta, with its normal cut-offs, but for a tight one on pairs and looser ones on triples. The bases are jun-cc-pV(n+d)Z for H, B to F and Al to Cl, cc-pwCVnZ for the d block, and aug-cc-pwCVnZ less its highest diffuse shell for the heavier p block, with core potentials from Cu on. The d block's outer cores and the heavier p block's d shells are correlated, and other cores are frozen. On 14 small reactions of ours, the local approximation was 0.014 eV (0.6% of their mean size) from canonical CCSD(T) on average, and at most 0.04 eV (3%), and bound every complex a little too weakly.", "charges_and_bond_orders": "Charges, Wiberg's bond orders (both in intrinsic atomic orbitals) and frontier levels are ωB97M-V's in SMD. Atoms are numbered by their lines in that point's own structure, and angles are in degrees.", "free_energies": "A free energy adds to each method's energy the zero-point and thermal terms of a rigid rotor and harmonic oscillator, with Grimme's free-rotor entropy for soft modes, at 1 mol/L. Each state is the lowest arrangement that was found for it, with no symmetry number or entropy of conformers, so values are for one bond. Changes of conformer and of hydrogen bonds, the moves of protons away from an intermediate's centre or within the reactants' and products' complexes, and a metal's uptake of water are all taken to be fast.", "barriers_and_rates": "The barrier is the largest rise in free energy along the path, from the separate reactants, their complex, or any intermediate that is reached before that rise's top. B3LYP-D4, with estimated thermal terms, judges which minima off the path are so reached. But where such a minimum seemed deep enough to raise the barrier, and its way in lay within about 30 kJ/mol of that top, ωB97M-V at 25 °C settles it for all methods. Every method's barrier is along the path that is lowest by ωB97M-V, which needn't be its own lowest. Rates are Eyring's, with no tunnelling or recrossing. The continuum is that of pure water at 25 °C at every temperature, which is a rough stand-in for a hot or concentrated bath, and its own entropy is counted in the energy. Bringing molecules together costs a gas's entropy here, so a barrier from the separate reactants probably grows too fast with temperature, by roughly 15 kJ/mol in 100 K, and these rates give no reliable activation energy."}, "known_errors": "These calculations missed their check against measurements, in every method. On 31 measured rates of molecules in water, ωB97M-V's barriers are 13 kJ/mol (17%) off on average, which is over a hundredfold in rate. It orders 49 of 53 clearly different pairs of molecules' rates rightly, but its differences are about as far off as the measured ones are large. Against 19 etch rates of Si, Ge and their compounds, each taken as one site's barrier, it's 27 kJ/mol (30%) off, and orders only 16 of 21 clear pairs rightly, so it doesn't predict selectivities. Its 22 activation energies are 30 kJ/mol (51%) too low on average. No molecule tested an oxidation, fluoride's attack on Si, or any bond of Si or Ge but Si–O, and nothing tested HfO₂, ZrO₂, a low-k film or any III–V compound but AlN. For metals, ωB97M-V's barriers are 15 kJ/mol (29%) too low on average for eight exchanges on dissolved Al and Ga. Against nine etch rates of metals' oxides they are 44 (54%) too low, and order only 8 of 14 clear pairs rightly. In our own tests, three new searches in place of the one, with an earlier and less thorough way of following them up, moved 102 barriers by 4 kJ/mol (6%) on average, 13 of them by over 10, and by at most 26. Converging and vibrating the structures again in a triple-zeta basis on every atom moved 21 smaller cases' barriers by 1.2 kJ/mol (1.4%) on average, and by at most 4. The forces leave out the grid's response. Adding it, on a finer grid, moved 34 structures' free energies by 0.3 kJ/mol on average (0.4% of a typical barrier), and by at most 3.", "separate_reactants": {"about": "The zero of every level is the cluster alone at 1 mol/L, and the etchant together with its waters at 1 mol/L, each in the continuum. That leaves out the coming together of HF and H₃O⁺ from a dilute bath, whose free energy is +21 kJ/mol by ωB97M-V at 1 mol/L, from three waters round each. Its metal has taken up no more water there, so the other levels include any that it then binds.", "cluster": {"centre": "In2", "centre's_charge": 1.53, "centre's_neighbours": [{"atoms": "In2–N1", "group": "NH₂, which leaves", "length_ang": 2.097, "bond_order": 0.7, "charge": -1.1, "hydrogen_bonds_accepted": 0}, {"atoms": "In2–O3", "group": "OH", "length_ang": 2.102, "bond_order": 0.52, "charge": -1.04, "hydrogen_bonds_accepted": 0, "angle_from_the_leaving_atom": 115}, {"atoms": "In2–O4", "group": "OH", "length_ang": 2.102, "bond_order": 0.51, "charge": -1.04, "hydrogen_bonds_accepted": 0, "angle_from_the_leaving_atom": 117}, {"atoms": "In2–O5", "group": "OH", "length_ang": 2.102, "bond_order": 0.52, "charge": -1.04, "hydrogen_bonds_accepted": 0, "angle_from_the_leaving_atom": 108}], "highest_filled_eV": -9.158, "lowest_empty_eV": 0.344}, "etchant_with_its_waters": {"molecules": "HF + H₃O⁺ + 3 H₂O", "highest_filled_eV": -12.274, "imaginary_modes_counted_as_real_per_cm": ["30i"]}}, "mechanism": "binding first: the metal takes a new group, beside its waters or in place of one, and the bond breaks afterwards", "lowest_path_found": [{"point": "the reactants' complex", "molecules": "InH₁₁NO₅⁺ + F⁻ + 2 H₂O", "free_energy_at_25_C_kJ_per_mol": {"ωB97M-V": -171.3, "PBE0-D3(BJ)": -159.5, "r²SCAN-D4": -175.3, "LC-ωPBE-D3(BJ)": -166.7, "ωB97M-V in C-PCM": -192.3}, "energy_without_thermal_terms_by_ωB97M-V_kJ_per_mol": -259.2, "centre": "In2", "centre's_charge": 1.58, "centre's_neighbours": [{"atoms": "In2–N5", "group": "NH₃, which leaves", "length_ang": 2.273, "bond_order": 0.33, "charge": -0.81, "hydrogen_bonds_accepted": 0}, {"atoms": "In2–O1", "group": "OH", "length_ang": 2.095, "bond_order": 0.54, "charge": -1.02, "hydrogen_bonds_accepted": 0, "angle_from_the_leaving_atom": 99}, {"atoms": "In2–O3", "group": "OH", "length_ang": 2.123, "bond_order": 0.48, "charge": -0.96, "hydrogen_bonds_accepted": 1, "angle_from_the_leaving_atom": 92}, {"atoms": "In2–O4", "group": "OH₂", "length_ang": 2.28, "bond_order": 0.27, "charge": -0.75, "hydrogen_bonds_accepted": 0, "angle_from_the_leaving_atom": 88}, {"atoms": "In2–O7", "group": "OH₂", "length_ang": 2.304, "bond_order": 0.27, "charge": -0.75, "hydrogen_bonds_accepted": 0, "angle_from_the_leaving_atom": 166}, {"atoms": "In2–O8", "group": "OH₂", "length_ang": 2.289, "bond_order": 0.28, "charge": -0.77, "hydrogen_bonds_accepted": 0, "angle_from_the_leaving_atom": 84}]}, {"point": "saddle 1", "what": "Between the two ends of its descents, In2–F6 forms.", "unstable_mode_per_cm": "97i", "that_mode_mostly_changes": ["In2–F6"], "free_energy_at_25_C_kJ_per_mol": {"ωB97M-V": -143.2, "PBE0-D3(BJ)": -133.3, "r²SCAN-D4": -146.3, "LC-ωPBE-D3(BJ)": -138.8, "ωB97M-V in C-PCM": -159.4}, "energy_without_thermal_terms_by_ωB97M-V_kJ_per_mol": -234.0, "centre": "In2", "centre's_charge": 1.6, "centre's_neighbours": [{"atoms": "In2–N5", "group": "NH₃, which leaves", "length_ang": 2.23, "bond_order": 0.39, "charge": -0.8, "hydrogen_bonds_accepted": 0}, {"atoms": "In2–O1", "group": "OH", "length_ang": 2.1, "bond_order": 0.5, "charge": -0.9, "hydrogen_bonds_accepted": 2, "angle_from_the_leaving_atom": 158}, {"atoms": "In2–O3", "group": "OH", "length_ang": 2.07, "bond_order": 0.59, "charge": -1.0, "hydrogen_bonds_accepted": 0, "angle_from_the_leaving_atom": 95}, {"atoms": "In2–O4", "group": "OH₂", "length_ang": 2.295, "bond_order": 0.26, "charge": -0.75, "hydrogen_bonds_accepted": 0, "angle_from_the_leaving_atom": 83}, {"atoms": "In2–F6", "group": "F", "length_ang": 2.815, "bond_order": 0.1, "charge": -0.69, "hydrogen_bonds_accepted": 3, "angle_from_the_leaving_atom": 70}, {"atoms": "In2–O7", "group": "OH₂", "length_ang": 2.244, "bond_order": 0.31, "charge": -0.76, "hydrogen_bonds_accepted": 0, "angle_from_the_leaving_atom": 85}]}, {"point": "intermediate 1", "what": "an intermediate with the bond whole, and a new group other than water on the metal", "molecules": "InH₉NO₄F + 3 H₂O", "free_energy_at_25_C_kJ_per_mol": {"ωB97M-V": -177.4, "PBE0-D3(BJ)": -164.3, "r²SCAN-D4": -180.2, "LC-ωPBE-D3(BJ)": -172.4, "ωB97M-V in C-PCM": -208.5}, "energy_without_thermal_terms_by_ωB97M-V_kJ_per_mol": -264.1, "centre": "In2", "centre's_charge": 1.58, "centre's_neighbours": [{"atoms": "In2–N5", "group": "NH₃, which leaves", "length_ang": 2.284, "bond_order": 0.33, "charge": -0.81, "hydrogen_bonds_accepted": 0}, {"atoms": "In2–O1", "group": "OH", "length_ang": 2.118, "bond_order": 0.48, "charge": -0.96, "hydrogen_bonds_accepted": 1, "angle_from_the_leaving_atom": 89}, {"atoms": "In2–O3", "group": "OH", "length_ang": 2.142, "bond_order": 0.43, "charge": -0.9, "hydrogen_bonds_accepted": 2, "angle_from_the_leaving_atom": 93}, {"atoms": "In2–O4", "group": "OH₂", "length_ang": 2.318, "bond_order": 0.26, "charge": -0.74, "hydrogen_bonds_accepted": 0, "angle_from_the_leaving_atom": 174}, {"atoms": "In2–F6", "group": "F", "length_ang": 2.095, "bond_order": 0.42, "charge": -0.74, "hydrogen_bonds_accepted": 0, "angle_from_the_leaving_atom": 94}, {"atoms": "In2–O8", "group": "OH₂", "length_ang": 2.316, "bond_order": 0.25, "charge": -0.76, "hydrogen_bonds_accepted": 0, "angle_from_the_leaving_atom": 91}]}, {"point": "saddle 2", "what": "Between the two ends of its descents, In2–N5 breaks.", "unstable_mode_per_cm": "123i", "that_mode_mostly_changes": ["In2–N5"], "free_energy_at_25_C_kJ_per_mol": {"ωB97M-V": -130.4, "PBE0-D3(BJ)": -119.0, "r²SCAN-D4": -131.3, "LC-ωPBE-D3(BJ)": -123.1, "ωB97M-V in C-PCM": -158.9}, "energy_without_thermal_terms_by_ωB97M-V_kJ_per_mol": -215.2, "centre": "In2", "centre's_charge": 1.61, "centre's_neighbours": [{"atoms": "In2–N5", "group": "NH₃, which leaves", "length_ang": 3.118, "bond_order": 0.08, "charge": -0.84, "hydrogen_bonds_accepted": 1}, {"atoms": "In2–O1", "group": "OH", "length_ang": 2.067, "bond_order": 0.55, "charge": -0.94, "hydrogen_bonds_accepted": 1, "angle_from_the_leaving_atom": 77}, {"atoms": "In2–O3", "group": "OH", "length_ang": 2.087, "bond_order": 0.49, "charge": -0.91, "hydrogen_bonds_accepted": 2, "angle_from_the_leaving_atom": 64}, {"atoms": "In2–O4", "group": "OH₂", "length_ang": 2.311, "bond_order": 0.27, "charge": -0.74, "hydrogen_bonds_accepted": 0, "angle_from_the_leaving_atom": 89}, {"atoms": "In2–F6", "group": "F", "length_ang": 2.052, "bond_order": 0.46, "charge": -0.72, "hydrogen_bonds_accepted": 0, "angle_from_the_leaving_atom": 171}, {"atoms": "In2–O8", "group": "OH₂", "length_ang": 2.281, "bond_order": 0.29, "charge": -0.75, "hydrogen_bonds_accepted": 0, "angle_from_the_leaving_atom": 90}]}, {"point": "the products' complex", "molecules": "InH₅O₄F⁻ + NH₄⁺ + 3 H₂O", "free_energy_at_25_C_kJ_per_mol": {"ωB97M-V": -157.5, "PBE0-D3(BJ)": -152.1, "r²SCAN-D4": -161.7, "LC-ωPBE-D3(BJ)": -155.9, "ωB97M-V in C-PCM": -183.1}, "energy_without_thermal_terms_by_ωB97M-V_kJ_per_mol": -240.9, "centre": "In2", "centre's_charge": 1.59, "centre's_neighbours": [{"atoms": "In2–N5", "group": "NH₄, which leaves", "length_ang": 3.768, "bond_order": 0, "charge": -0.63, "hydrogen_bonds_accepted": 0}, {"atoms": "In2–O1", "group": "OH", "length_ang": 2.092, "bond_order": 0.5, "charge": -0.96, "hydrogen_bonds_accepted": 1}, {"atoms": "In2–O3", "group": "OH", "length_ang": 2.07, "bond_order": 0.58, "charge": -1.01, "hydrogen_bonds_accepted": 0}, {"atoms": "In2–O4", "group": "OH₂", "length_ang": 2.325, "bond_order": 0.25, "charge": -0.75, "hydrogen_bonds_accepted": 0}, {"atoms": "In2–F6", "group": "F", "length_ang": 2.138, "bond_order": 0.35, "charge": -0.69, "hydrogen_bonds_accepted": 1}, {"atoms": "In2–O7", "group": "OH", "length_ang": 2.096, "bond_order": 0.49, "charge": -0.95, "hydrogen_bonds_accepted": 1}]}], "barrier": {"at_25_C_kJ_per_mol": {"ωB97M-V": 47.0, "PBE0-D3(BJ)": 45.4, "r²SCAN-D4": 48.9, "LC-ωPBE-D3(BJ)": 49.3, "ωB97M-V in C-PCM": 49.6}, "range_over_the_methods_kJ_per_mol": 4.2, "that_range_as_percent_of_ωB97M-V's_barrier": 9, "by_ωB97M-V_it_runs": "from intermediate 1 to saddle 2", "its_parts_by_ωB97M-V_kJ_per_mol": {"energy_in_a_vacuum": 25.6, "the_continuum": 23.2, "zero_point_energy": -1.9, "thermal_enthalpy": -0.3, "minus_T_times_entropy": 0.3}, "the_same_rise_by_the_structures'_B3LYP-D4_kJ_per_mol": 50.0}, "rates": [{"celsius": 25, "barrier_by_ωB97M-V_kJ_per_mol": 47.0, "log10_of_the_rate_per_second_with_1_mol_per_L_of_etchant_with_its_parts_together": {"ωB97M-V": 4.6, "PBE0-D3(BJ)": 4.8, "r²SCAN-D4": 4.2, "LC-ωPBE-D3(BJ)": 4.2, "ωB97M-V in C-PCM": 4.1}}, {"celsius": 80, "barrier_by_ωB97M-V_kJ_per_mol": 47.2, "log10_of_the_rate_per_second_with_1_mol_per_L_of_etchant_with_its_parts_together": {"ωB97M-V": 5.9, "PBE0-D3(BJ)": 6.1, "r²SCAN-D4": 5.6, "LC-ωPBE-D3(BJ)": 5.5, "ωB97M-V in C-PCM": 5.5}}], "net_reaction": {"about": "That bond's reaction with the neutral reagent, between separate molecules in the continuum with no explicit water, each at 1 mol/L but for water, which is pure. Against eight measured equilibria, ωB97M-V's net reactions are 28 kJ/mol (109%) too favourable for the four in which HF replaces a borate's OH, and 6 (47%) off on average for the rest. Against the NBS tables (Wagman et al., J. Phys. Chem. Ref. Data 11, Suppl. 2, 1982), ωB97M-V in SMD hydrates a lone HF 14 kJ/mol (43%) too weakly, and a water 4 kJ/mol (16%) too strongly, which by itself makes the side with HF too high.", "smiles": "F + [NH2][In-]([OH])([OH])[OH] >> N + [OH][In-]([OH])([OH])[F]", "free_energy_at_25_C_kJ_per_mol": {"ωB97M-V": -96.4, "PBE0-D3(BJ)": -94.2, "r²SCAN-D4": -100.1, "LC-ωPBE-D3(BJ)": -100.5, "CCSD(T)": -92.7, "ωB97M-V in C-PCM": -98.5}, "energy_without_thermal_terms_by_ωB97M-V_kJ_per_mol": -98.2}, "starts_in_the_search": 9707, "series": ["[M(OH)₃–NH₂]⁻, in which what changes is the element M", "[In(OH)₃–NH₂]⁻ with each etchant"], "structures_ang": {"the separate cluster": ["N 1.996 -0.045 0.452", "In -0.051 -0.020 -0.004", "O -0.496 0.530 -1.984", "O -1.079 -1.846 0.162", "O -0.981 1.367 1.271", "H 2.135 -0.275 1.440", "H 2.468 -0.786 -0.073", "H -0.075 1.379 -2.183", "H -1.994 -1.724 -0.134", "H -1.923 1.421 1.052"], "the reactants' complex": ["O -2.087 -0.923 1.922", "In -0.417 -0.313 0.814", "O 0.721 0.783 2.232", "O -1.414 -1.390 -0.932", "N 0.885 -2.156 1.086", "F -0.239 2.002 -2.128", "O -1.513 1.551 0.020", "O 1.079 0.194 -0.843", "O -1.525 0.021 -3.170", "O 2.902 1.295 0.853", "H -1.934 -0.717 2.856", "H 0.251 1.590 2.491", "H -1.467 -0.881 -1.798", "H 1.855 -1.903 1.299", "H 0.903 -2.737 0.244", "H 1.863 0.591 -0.383", "H -1.060 1.854 -0.832", "H -1.446 2.293 0.642", "H 2.131 1.143 1.484", "H 0.688 0.921 -1.410", "H -2.327 -1.639 -0.713", "H -1.015 0.827 -2.870", "H -0.999 -0.371 -3.882", "H 3.611 0.711 1.163", "H 0.552 -2.747 1.853"], "saddle 1": ["O 0.529 1.797 -0.523", "In 1.166 -0.078 0.175", "O 3.192 -0.198 -0.233", "O 0.979 0.621 2.353", "N 1.034 -2.097 1.113", "F -1.236 -0.316 1.623", "O 0.038 -1.007 -1.528", "O -0.200 1.245 -3.018", "O -2.022 1.966 0.456", "O -2.175 -1.800 -0.280", "H 1.155 2.488 -0.258", "H 3.477 0.598 -0.708", "H 1.026 1.587 2.441", "H 1.757 -2.237 1.823", "H 1.126 -2.850 0.425", "H 0.007 0.380 2.377", "H -0.157 -0.298 -2.197", "H -1.896 1.127 0.955", "H -0.847 -1.335 -1.192", "H 0.074 1.630 -2.138", "H -1.105 1.558 -3.166", "H -1.129 2.068 0.045", "H 0.122 -2.194 1.568", "H -3.000 -1.417 -0.615", "H -1.917 -1.238 0.503"], "intermediate 1": ["O 1.270 -0.637 -2.117", "In -0.350 -0.416 -0.770", "O -1.731 -0.121 0.841", "O 0.177 -2.494 0.111", "N -0.641 1.712 -1.548", "F -1.798 -1.251 -2.033", "O -0.603 1.849 2.207", "O 1.184 0.329 0.798", "O 2.944 1.143 -1.112", "O -1.383 -2.308 2.272", "H 1.633 -1.533 -2.054", "H -2.633 -0.038 0.498", "H -0.342 -2.599 0.958", "H -0.338 1.806 -2.521", "H -0.101 2.387 -0.999", "H 1.920 0.757 0.294", "H -0.809 2.706 1.805", "H -1.598 -1.429 1.833", "H -1.170 1.184 1.717", "H 0.745 1.024 1.349", "H -0.102 -3.223 -0.466", "H 3.845 0.793 -1.054", "H 2.407 0.436 -1.588", "H -0.907 -2.084 3.086", "H -1.620 2.006 -1.505"], "saddle 2": ["O 1.578 -0.462 -1.742", "In 0.658 -0.811 0.076", "O -1.013 -0.234 1.185", "O -0.595 -2.509 -0.865", "N -1.239 1.245 -1.301", "F 1.702 -2.161 1.214", "O 2.149 2.132 -1.502", "O 1.922 0.892 0.916", "O 0.064 1.700 2.718", "O -2.414 -2.512 1.101", "H 1.030 -0.800 -2.466", "H -1.416 0.354 0.510", "H -0.103 -3.338 -0.985", "H -2.085 1.811 -1.202", "H -1.349 0.710 -2.165", "H 2.072 1.537 0.179", "H 1.965 1.186 -1.767", "H -2.008 -1.608 1.235", "H 3.047 2.319 -1.814", "H 1.381 1.347 1.613", "H -1.337 -2.707 -0.228", "H 0.230 1.403 3.625", "H -0.436 0.956 2.279", "H -3.334 -2.348 0.843", "H -0.468 1.898 -1.458"], "the products' complex": ["O -0.139 -1.376 -1.398", "In -1.653 -0.276 -0.463", "O -3.657 -0.752 -0.663", "O -1.622 -1.888 1.213", "N 2.022 0.252 -1.103", "F -1.606 1.171 -2.036", "O -1.023 1.112 0.976", "O 1.436 0.581 1.677", "O 0.679 2.376 -2.455", "O 0.882 -2.035 2.125", "H -0.035 -2.235 -0.961", "H -4.053 -0.178 -1.335", "H -0.710 -1.969 1.616", "H 2.929 -0.065 -1.457", "H 1.270 -0.485 -1.249", "H -2.219 -1.670 1.946", "H -0.214 1.967 -2.299", "H 0.649 3.231 -2.001", "H -1.078 2.005 0.603", "H 1.733 1.171 2.385", "H 0.487 0.856 1.450", "H 1.712 1.111 -1.604", "H 2.075 0.450 -0.086", "H 1.170 -1.087 2.060", "H 0.963 -2.266 3.062"]}, "run_times": ["search by a learned potential (OrbMol-v2) plus a model of solvation (25 atoms): 592 s on 32 vCPUs (AMD EPYC).", "convergence of saddles, with the descents to their ends, by B3LYP-D4 in C-PCM water, in PySCF, 3 runs (25 atoms): 502 to 529 s each on 8 vCPUs (AMD EPYC, Intel Xeon).", "relaxation of the lowest candidates by B3LYP-D4 in C-PCM water, in PySCF, 3 runs (25 atoms): 290 to 494 s each on 8 vCPUs (AMD EPYC).", "search by a learned potential (OrbMol-v2) plus a model of solvation, 4 runs (15 to 25 atoms): 225 to 1,056 s each on 16 vCPUs (AMD EPYC, Intel Xeon).", "vibrations by B3LYP-D4 in C-PCM water, in PySCF, 5 runs (25 atoms): 672 to 829 s each on 16 vCPUs (AMD EPYC, Intel Xeon).", "def2-TZVPD single points in PySCF, in four functionals in SMD water, and in ωB97M-V also in C-PCM and a vacuum, 11 runs (2 to 25 atoms): 11 to 888 s each on 4 vCPUs (AMD EPYC).", "search by a learned potential (OrbMol-v2) plus a model of solvation, 4 runs (2 to 10 atoms): 11 to 304 s each on 4 vCPUs (AMD EPYC, Intel Xeon).", "relaxation of the lowest candidates by B3LYP-D4 in C-PCM water, in PySCF, 9 runs (2 to 15 atoms): 12 to 167 s each on 4 vCPUs (AMD EPYC, Intel Xeon).", "vibrations by B3LYP-D4 in C-PCM water, in PySCF, 5 runs (2 to 15 atoms): 7 to 311 s each on 4 vCPUs (AMD EPYC, Intel Xeon)."]}